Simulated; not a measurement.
{"formula": "Ca5Al4", "space_group": "C2/m", "property": "orbital make-up of the electronic states", "method": {"name": "r²SCAN, with Löwdin's projections of the states", "program": "our DFT code", "known_error": "In our tests on 61 crystals, our DFT code and VASP agreed within 0.05 eV on a centre and 1 point on a share nine times in ten, but another choice of orbitals often changes a share by 10 to 60% of itself, and typically moves a centre by 0.1 eV, or by 0.3 for an early metal's d and 0.7 for a metal's p."}, "notes": ["Our DFT code projects the states on free atoms' orbitals, made orthogonal by Löwdin's method, and our own script averages over energy, so counts and shares are approximate.", "A shell's centre is the mean energy of the middle 80% of its filled states, over all its element's atoms, and its marks are the means around their 10% and 90% points. Its count includes its share of the bonds, so a formally empty shell has one too.", "Energies are from the Fermi level, and states are counted down to −17 eV. A shell may have gaps between its marks, so its centre is a mean and needn't be a level. Weight in a distant band can pull a mark far out, and the centre too.", "Densities of states are of both spins, and are converged to about 5%, except beside narrow peaks and in dips. Those at the Fermi level are averaged over about 0.1 eV, so beside a steep edge they take in its tail.", "The rest of the states lies in shells that aren't named, such as most elements' outer s, or in no orbital, as between the atoms. Most metals' empty p shells aren't projected on, so their neighbours' counts and shares take in part of that weight.", "The empty d shell of Ca is projected on for the shares, and not for the counts.", "The d shell of Ca is wide enough to take in part of the neighbours' states, so its weight at the Fermi level can be too high."], "values": {"filled_shells": {"Al 3p": {"electrons_per_atom": 3.1, "centre_eV": -1.41, "lower_mark_eV": -4.0, "upper_mark_eV": -0.2}}, "states_at_the_fermi_level_per_eV_per_atom": 0.61, "mean_states_per_eV_per_atom_in_ranges_from_the_fermi_level": {"−1.5 to 0 eV": 0.71, "−0.3 to 0 eV": 0.81, "0 to 0.3 eV": 0.54, "0 to 1.5 eV": 0.61}, "shares_at_the_fermi_level_percent": {"Al 3p": 54, "Ca 3d": 38, "the rest": 8}, "states_at_the_fermi_level_per_eV_per_atom_of_its_element": {"Ca 3d": 0.42, "Al 3p": 0.74}}, "structure": {"cell": {"a": 11.03, "b": 4.848, "c": 10.847, "beta": 114.16}, "sites": [["Ca", "2a", 0, 0, 0], ["Ca", "4i", 0.1039, 0, 0.3973], ["Ca", "4i", 0.2488, 0, 0.8275], ["Al", "4i", 0.3948, 0, 0.382], ["Al", "4i", 0.4425, 0, 0.167]], "relaxed_in": "r²SCAN", "starting_structure": "a calculated one from the Alexandria database"}, "ground_state": {"method": "r²SCAN", "program": "our DFT code", "energy_above_hull_meV_per_atom": 56, "magnetic_order": "none"}, "notes_on_the_results": {"notes": ["Within 1.5 eV of the Fermi level the density of states, per eV and atom and averaged over about 0.1 eV, is highest (0.90) at −0.30 eV. Within 1.5 eV of the Fermi level it is lowest (0.48) at the lower end of that range."]}, "run_times": {"this_property": ["Our DFT code, r²SCAN single point with density of states, 2 runs (9 atoms, 8×8×8 k-mesh, 15×15×15 k-mesh for the density of states): 55 to 57 s each on 16 vCPUs (AMD EPYC).", "Of these, the runs added for the analysis of the shells (methods run: r²SCAN) used 15 vCPU-minutes.", "Of these, the runs added for the analysis of the Fermi level (methods run: r²SCAN) used 15 vCPU-minutes.", "A calculation may also rest on runs that weren't added for it."]}}